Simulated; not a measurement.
{"formula": "BaSm2Ti4O12", "space_group": "Pm", "property": "the electronic and static permittivities, Born charges and optical vibrations at Γ", "method": {"name": "the dielectric response, starting from the crystal as relaxed in RPBE", "program": "Our DFT code and perhaps", "run_in": "RPBE", "as_run": ["Our DFT code calculated the response to a field by perturbation theory in RPBE, for the relaxed crystal."], "by_quantity": ["birefringence: RPBE, of the electrons alone, at long wavelengths; in size", "refractive index: RPBE, of the electrons alone, at long wavelengths"], "in_general": "Perturbation theory gives the electronic permittivity and, except in most magnets, the Born charges. Where it can't take the ground state's functional, another stands in. Harmonic vibrations give the ions' part. Against measurements, r²SCAN's electronic permittivity was typically 5% off (HSE06's 2%), at worst 31% high or 66% low, and the top frequency 3%. Across 120 crystals, r²SCAN's static permittivity was typically 4% off below 20, and 21% above. Our DFT code gives the electrons' response and force constants. A repeat uses VASP. Our own scripts take slopes where runs give only forces or Berry phases, impose symmetry and sum rules, find the modes, and apply Gonze and Lee's formulas.", "caveats": ["The real crystal is orthorhombic, with some Ba and some vacancies on the Sm sites at random. This is an ordered model of it.", "Our PAW files hold the 4f electrons of Sm in the core, as those of a trivalent ion, so its 4f moments and levels are left out unless a method treats that shell by name."]}, "structure": {"cell": {"a": 12.429, "b": 7.708, "c": 23.349, "beta": 91.1}, "sites": [["Ba", "1a", -0.0083, 0, 0.0001], ["Ba", "1a", 0.0916, 0, 0.2723], ["Ba", "1a", 0.3123, 0, 0.6338], ["Ba", "1a", 0.6037, 0, 0.1498], ["Ba", "1a", 0.8159, 0, 0.7616], ["Ba", "1b", 0.1009, 0.5, 0.2618], ["Ba", "1b", 0.3228, 0.5, 0.6221], ["Ba", "1b", 0.5918, 0.5, 0.1325], ["Ba", "1b", 0.8154, 0.5, 0.7495], ["Sm", "1a", 0.1251, 0, 0.8157], ["Sm", "1a", 0.2081, 0, 0.4546], ["Sm", "1a", 0.2747, 0, 0.0768], ["Sm", "1a", 0.3843, 0, 0.8945], ["Sm", "1a", 0.5273, 0, 0.4017], ["Sm", "1a", 0.6193, 0, 0.5709], ["Sm", "1a", 0.6757, 0, 0.9618], ["Sm", "1a", 0.7779, 0, 0.3169], ["Sm", "1a", 0.9071, 0, 0.5027], ["Sm", "1b", 0.0281, 0.5, 0.997], ["Sm", "1b", 0.1314, 0.5, 0.821], ["Sm", "1b", 0.2103, 0.5, 0.4377], ["Sm", "1b", 0.278, 0.5, 0.081], ["Sm", "1b", 0.4323, 0.5, 0.8903], ["Sm", "1b", 0.6241, 0.5, 0.5798], ["Sm", "1b", 0.7265, 0.5, 0.9416], ["Sm", "1b", 0.7845, 0.5, 0.3259], ["Sm", "1b", 0.9002, 0.5, 0.4901], ["Ti", "2c", -0.0028, 0.2481, 0.3873], ["Ti", "2c", 0.0593, 0.2514, 0.7022], ["Ti", "2c", 0.067, 0.2518, 0.1212], ["Ti", "2c", 0.1135, 0.2573, 0.5506], ["Ti", "2c", 0.2122, 0.2538, 0.9464], ["Ti", "2c", 0.3067, 0.2469, 0.3443], ["Ti", "2c", 0.3359, 0.2486, 0.7772], ["Ti", "2c", 0.3456, 0.2464, 0.1932], ["Ti", "2c", 0.4191, 0.2592, 0.5014], ["Ti", "2c", 0.491, 0.252, 0.0116], ["Ti", "2c", 0.5603, 0.2429, 0.6899], ["Ti", "2c", 0.5707, 0.2555, 0.2843], ["Ti", "2c", 0.6171, 0.2503, 0.8434], ["Ti", "2c", 0.7031, 0.2583, 0.4488], ["Ti", "2c", 0.795, 0.2498, 0.0547], ["Ti", "2c", 0.832, 0.2542, 0.6127], ["Ti", "2c", 0.8433, 0.2567, 0.2088], ["Ti", "2c", 0.9192, 0.2523, 0.8829], ["O", "1a", 0.0288, 0, 0.4072], ["O", "1a", 0.0431, 0, 0.7272], ["O", "1a", 0.0881, 0, 0.1006], ["O", "1a", 0.0817, 0, 0.5365], ["O", "1a", 0.2291, 0, 0.9685], ["O", "1a", 0.2639, 0, 0.3477], ["O", "1a", 0.3101, 0, 0.7781], ["O", "1a", 0.3712, 0, 0.174], ["O", "1a", 0.4257, 0, 0.4913], ["O", "1a", 0.4895, 0, 0.9817], ["O", "1a", 0.5243, 0, 0.668], ["O", "1a", 0.6, 0, 0.2772], ["O", "1a", 0.6265, 0, 0.859], ["O", "1a", 0.6825, 0, 0.4706], ["O", "1a", 0.8026, 0, 0.0639], ["O", "1a", 0.8108, 0, 0.5896], ["O", "1a", 0.8441, 0, 0.2202], ["O", "1a", 0.9103, 0, 0.8779], ["O", "1b", 0.0363, 0.5, 0.7159], ["O", "1b", 0.098, 0.5, 0.1184], ["O", "1b", 0.1362, 0.5, 0.5601], ["O", "1b", 0.1927, 0.5, 0.924], ["O", "1b", 0.3024, 0.5, 0.3462], ["O", "1b", 0.3192, 0.5, 0.8046], ["O", "1b", 0.3589, 0.5, 0.1712], ["O", "1b", 0.3688, 0.5, 0.5022], ["O", "1b", 0.503, 0.5, 0.0145], ["O", "1b", 0.5554, 0.5, 0.674], ["O", "1b", 0.5915, 0.5, 0.3013], ["O", "1b", 0.5919, 0.5, 0.8347], ["O", "1b", 0.7324, 0.5, 0.4293], ["O", "1b", 0.7656, 0.5, 0.0428], ["O", "1b", 0.802, 0.5, 0.6229], ["O", "1b", 0.8795, 0.5, 0.233], ["O", "1b", 0.906, 0.5, 0.9133], ["O", "1b", 0.954, 0.5, 0.3908], ["O", "2c", 0.0055, 0.2356, 0.1901], ["O", "2c", 0.0445, 0.2472, 0.9313], ["O", "2c", 0.0754, 0.2994, 0.471], ["O", "2c", 0.1342, 0.2302, 0.6387], ["O", "2c", 0.1321, 0.2896, 0.3562], ["O", "2c", 0.1722, 0.3026, 0.0249], ["O", "2c", 0.1773, 0.2662, 0.758], ["O", "2c", 0.2272, 0.238, 0.1383], ["O", "2c", 0.2315, 0.1934, 0.8673], ["O", "2c", 0.2571, 0.2034, 0.5388], ["O", "2c", 0.2681, 0.2481, 0.2567], ["O", "2c", 0.3135, 0.2396, 0.4263], ["O", "2c", 0.3664, 0.2808, 0.9539], ["O", "2c", 0.3985, 0.2689, 0.7082], ["O", "2c", 0.4104, 0.231, 0.0747], ["O", "2c", 0.4489, 0.227, 0.8329], ["O", "2c", 0.4521, 0.2074, 0.3326], ["O", "2c", 0.4798, 0.2637, 0.5747], ["O", "2c", 0.5056, 0.2677, 0.2123], ["O", "2c", 0.5435, 0.2771, 0.4609], ["O", "2c", 0.5876, 0.2873, 0.9242], ["O", "2c", 0.6368, 0.2249, 0.7555], ["O", "2c", 0.6309, 0.2079, 0.0443], ["O", "2c", 0.6691, 0.1978, 0.3697], ["O", "2c", 0.6727, 0.2267, 0.6365], ["O", "2c", 0.7299, 0.2702, 0.2619], ["O", "2c", 0.7328, 0.3024, 0.5296], ["O", "2c", 0.7669, 0.2873, 0.853], ["O", "2c", 0.766, 0.2763, 0.1436], ["O", "2c", 0.8099, 0.2222, 0.9742], ["O", "2c", 0.8597, 0.2198, 0.4394], ["O", "2c", 0.8984, 0.2305, 0.6841], ["O", "2c", 0.9221, 0.2137, 0.32], ["O", "2c", 0.9448, 0.2763, 0.5626], ["O", "2c", 0.9516, 0.2861, 0.0664], ["O", "2c", 0.9835, 0.2847, 0.8155]], "relaxed_in": "RPBE", "starting_structure": "a guess, made by putting Sm into the structure of BaNd2Ti4O12 from the Crystallography Open Database"}, "values": {"electronic_permittivity": 5.61, "static_permittivity": null, "refractive_index": 2.368, "birefringence": 0.105, "lowest_optical_vibration_at_Γ_in_cm⁻¹": null, "highest_vibration_at_Γ_without_the_longitudinal_shift_in_cm⁻¹": null, "highest_vibration_at_Γ_with_the_longitudinal_shift_in_cm⁻¹": null}, "notes_on_the_results": {"notes": ["Our DFT code calculated the response to a field by perturbation theory in RPBE, for the relaxed crystal.", "Electronic permittivity ε∞, with the ions held: 5.90 along b, and from 5.40 to 5.53 in the plane of a and c, with a mean of 5.61. Well below the gap and above the vibrations, the mean gives a refractive index of 2.368, and the birefringence is 0.105.", "Born charges in e, as means over directions, with their range over an element's sites: Ba +2.73 to +3.01, Sm +3.84 to +4.25, Ti +5.45 to +6.56, O −3.26 to −2.45.", "The run for the vibrations at Γ was stopped at our time limit, so neither they nor the static permittivity are given."]}, "run_times": {"this_calculation": ["Our DFT code, RPBE DFPT Γ-point phonons, permittivity and Born charges with their ground state, unfinished (171 atoms, 8 k-points): 15 h on 32 vCPUs (Intel Xeon).", "Our DFT code, RPBE DFPT permittivity and Born charges with their ground state (171 atoms, 8 k-points, 8-point k-mesh for the field's response in a reduced basis): 2.2 h on 32 vCPUs (Intel Xeon).", "Together these used 550 vCPU-hours."]}}